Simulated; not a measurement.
{"title": "Selective deposition: binding and first reactions of MeSO₃H [methanesulfonic acid] on bare Cu(111)", "notation": "A star marks what is bound to the surface.", "series": [{"series": "Selective deposition: MeSO₃H [methanesulfonic acid] on each surface", "what_changes": "the surface"}, {"series": "Selective deposition: each inhibitor on bare Cu(111)", "what_changes": "the inhibitor"}], "method": {"slab": "The slab was cut from the bulk crystal, with 4 atomic layers. The lowest 2 are held at the bulk's places. For this record DFT relaxed all but the 32 held atoms of the slab's 64 (Cu₆₄), in a periodic cell of 10.07 by 10.07 Å at 120° (0.88 nm²) that is 25 Å high.", "dft": "Plane-wave PAW DFT, with a cutoff of 540 eV (around which the plane waves fade out), a 4×4 mesh of k-points shifted from Γ by 0.5 and 0.5 of a step, Gaussian smearing of 0.2 eV and a dipole correction. Each gas is one molecule in a box, at the same cutoff. Structures were converged on r²SCAN+rVV10's own forces, to 0.03 eV/Å unless a doubt says otherwise, by our optimiser, in which a learned potential only chooses the next point. Each energy is then a single point with a search for lower electronic states, magnetic ones included. The values in optB88-vdW, rev-vdW-DF2 and RPBE are such single points on r²SCAN+rVV10's structures, and not those methods' own minima or saddles. RPBE has no dispersion term, so can put a state that dispersion binds, as it does a large adsorbed molecule, far too high. The values on a finer k-mesh are single points on the same structures.", "search_for_poses": "Poses of the whole molecule were proposed by the learned potential PET-MAD-S 1.6.0 and another learned potential, from 240 starts and by brief heating. DFT relaxed 6 of the lowest. The bound state is the lowest that stayed whole, of those and of the reactions' own starts, and a lower one may exist.", "search_for_reactions": "The sorts of reaction were chosen by rule, from the molecule's groups and the face's sites. Each was searched with the potential PET-MAD (PET-MAD-S 1.6, learned from r²SCAN without spin), with D3(BJ) added, from many docked starts at a few sites of each kind and from the lowest poses, by climbing from half-made bonds and by driving them. DFT followed the likeliest paths of the likeliest sorts, going by their tops and by how firmly their products are held. A product is its own path's, and a lower one may lie at another site. A saddle has a negative curvature in DFT, and was followed down on both sides. No barrier was searched for between the gas, the bound state and a path's own start. A lower path, or another reaction altogether, may exist.", "warnings": "The optimiser's points go through the program's interface for dynamics, which can warn of a trajectory's energy whenever the search jumps to an unrelated structure. A real change of electronic state at a given structure shows against its single point, and is then listed as a doubt.", "states": "All of these are r²SCAN+rVV10's, unless a key names another method. An atom's number is its place in the cell, and a bonded neighbour is any atom within about 1.3 times the sum of the covalent radii, which at a saddle can be a mere contact. Energies count from the surface before the step, with any arriving gas far away. An imaginary wavenumber is from DFT's curvature along a direction that the optimiser's model gave, so its size is a lower limit. Where a molecule has no bound empty level, its LUMO is a state of its box. A d band's centre is taken from 10 eV below the Fermi level to 5 eV above. The dipole is the whole cell's, and is positive where its positive end is on top. Lists of vibrations hold the other atoms still, and so can give a smaller imaginary one. Positions are those of the molecule and the atoms that hold it, with the vacuum along +z."}, "known_errors": ["This method's transition states missed our check against measurements: r²SCAN+rVV10 put 18 of 19, mostly of small molecules on silicon and metals, lower against the gas than experiments do, and was off by 0.38 eV on average (76% of their mean size, or 3.7 decades in a rate at 250 °C), and rev-vdW-DF2 by 0.30 eV (59%). A second check judged r²SCAN+rVV10's mean errors by pass marks that we fixed beforehand. Its measurements are mostly of small molecules, and its desorptions mostly of weakly bound ones, near 200 K. The 55 free-energy barriers to desorption from metals were 22% off, mostly too high, which passes, but is no better than guessing one value for all (rev-vdW-DF2 was 30% off, mostly too low, and misses). Without Au and Ag r²SCAN+rVV10's error is 32%, which would miss. The 31 on bare oxides and graphite were 18% off, which passes (rev-vdW-DF2 was 29% off, and misses). The 20 prefactors of desorption were 1.5 decades off, mostly too high, which only just passes, but is no better than guessing one value for all. The 16 free-energy barriers to a first reaction on metals were 26% off, mostly too low, which misses (rev-vdW-DF2 was 26% off, mostly too low, and misses). The 14 free-energy barriers to a layer's decomposition on metals were 51% off, mostly too high, which misses, and is no better than guessing one value for all (rev-vdW-DF2 was 50% off, and misses). The worst was four times too high, in a perfect layer that left its fragments no free site, and 3 more layers gave no value. The 10 chances that a precursor reacts at a collision were 4.2 decades off, too high in 8, which misses, and is no better than guessing one value for all (rev-vdW-DF2 was 4.0 decades off, too high in 8, and misses). About half of those references are our estimates from the dose that saturates a face, whereas the calculation is for its best site. The 12 chances that H₂ or CH₄ reacts at a collision with a metal were 1.6 decades off, too high in 12, which passes (rev-vdW-DF2 was 1.0 decades off, too high in 10, and passes). The 43 full layers' densities were 27% off, which misses. On metals the outcome was right for 42 of 43 molecules that react on heating, and 18 of 27 that leave whole, which misses. Another 5 of its slowest cases hadn't ended. No rate was checked for a precursor of Mo, Ru or Hf, on a native oxide, or for any precursor on a layer.", "In r²SCAN+rVV10, 39 bound states moved by 0.02 eV on average (1% of the binding), and by 0.2 eV at most. The tops of 34 fastest reactions moved by 0.11 eV (11% of the barrier): four were lower by 0.1 to 0.5 eV, and three were higher, the worst by 0.8 and 1.2 eV. Once a slower reaction's top fell by 0.5 eV, which made it the fastest. Both searches share their potentials and their rules for sites, so they can miss the same path.", "Outside the rates, energies are electronic ones, extrapolated to no smearing, with no zero-point, thermal or entropy terms and no spin–orbit coupling. They hold for this slab and coverage, and the slab's size wasn't varied for this case.", "The face is one ideal slab, without steps, defects or impurities other than any that its description names, and it carries one such molecule in each cell.", "These are calculated steps on ideal slabs, and no forecast of whether or where a film grows, even where the methods agree. A rule that we built on such steps called 22 of 50 published cases of selective deposition rightly (44%), where always saying “no selectivity” gets 25."], "binding": {"value": {"quantity": "adsorption energy, which is negative where it binds. With its sign turned it's the barrier to desorption, if none lies in the way of adsorption", "eV": {"r²SCAN+rVV10": -0.71, "optB88-vdW": -0.59, "rev-vdW-DF2": -0.5, "RPBE": 0.23, "r²SCAN+rVV10 on a finer k-mesh": -0.73}, "agreement": "The slab's 3 methods with dispersion agree on the sign, and span 0.21 eV, or 30% of r²SCAN+rVV10's value. RPBE, without dispersion, has the opposite sign to r²SCAN+rVV10."}, "relaxed_poses_above_the_lowest_in_r²SCAN+rVV10_eV": "0.00, 0.00, 0.00, 0.06, 0.06, 0.06. These are the relaxations' own energies, before any search for a lower magnetic state.", "held_by": "1 bond between its O and the face's Cu", "shortest_distances_Å": {"its O to the face's Cu": 2.15}, "states": {"the surface alone": {"bonded_neighbours_Å": {"Cu61": "9 Cu at 2.50 to 2.52", "Cu64": "9 Cu at 2.50 to 2.52"}, "bader_charges_e": {"Cu61": -0.03, "Cu64": -0.03}, "work_function_eV": 4.93, "d_band_centres_from_the_fermi_level_eV": {"Cu61": -2.64, "Cu64": -2.64}, "dipole_e_Å": 0.0}, "the free molecule": {"bonded_neighbours_Å": {"S66": "O67 1.42, O68 1.43, O69 1.61, C65 1.77", "O67": "S66 1.42", "H73": "O69 0.97"}, "bader_charges_e": {"S66": 3.29, "O67": -1.37, "H73": 0.62}, "homo_lumo_gap_eV": {"r²SCAN+rVV10": 7.47}}, "the bound molecule": {"bonded_neighbours_Å": {"Cu61": "O67 2.15, 9 Cu at 2.53 to 2.56", "Cu64": "9 Cu at 2.48 to 2.54", "S66": "O68 1.42, O67 1.46, O69 1.58, C65 1.76", "O67": "S66 1.46, Cu61 2.15", "H73": "O69 0.99"}, "bader_charges_e": {"Cu61": 0.17, "Cu64": -0.09, "S66": 3.29, "O67": -1.4, "H73": 0.57, "sum over the atoms from the gas": -0.08}, "work_function_eV": 4.93, "dipole_e_Å": 0.01}}, "vibrations": {"method": "r²SCAN+rVV10, harmonic, with imaginary wavenumbers written as negative", "moving_atoms": "CH4O3S", "zero_point_energy_less_the_reactants_eV": -0.02, "wavenumbers_per_cm": [3179, 3160, 3120, 3012, 1440, 1434, 1380, 1336, 1131, 1118, 978, 969, 849, 742, 516, 493, 466, 402, 317, 305, 225, 123, 85, 67, 34, 27, 24]}, "positions_Å": "Cu61 -2.52 5.81 12.24; Cu64 -1.25 3.62 12.11; C65 -3.05 3.82 15.72; S66 -2.11 5.29 15.54; O67 -2.61 6.01 14.37; O68 -2.04 5.98 16.78; O69 -0.66 4.77 15.23; H70 -3.00 3.25 14.78; H71 -4.08 4.11 15.92; H72 -2.64 3.25 16.54; H73 -0.54 4.58 14.26"}, "reactions": [{"sort": "scission of its O–H bond", "equation": "MeSO₃H → O₃SMe* + H*, by O–H scission", "reacting_bonds": {"where_the_path's_search_began": "over one Cu atom", "bonds_to_break": ["O69–H73"], "pairs_that_the_search_drew_together": ["H73–Cu60", "O69–Cu60"]}, "outcome": "One saddle was found on the path. The product has a lower form, which a learned potential found and DFT relaxed, and the way to it wasn't calculated. The reaction energy is that form's.", "values": [{"quantity": "barrier, from the bound molecule to the highest saddle", "eV": {"r²SCAN+rVV10": 0.35, "optB88-vdW": 0.48, "rev-vdW-DF2": 0.45, "RPBE": 0.71, "r²SCAN+rVV10 on a finer k-mesh": 0.33}, "agreement": "The slab's 3 methods with dispersion span 0.13 eV, or 37% of r²SCAN+rVV10's value."}, {"quantity": "energy of the highest saddle, from the reactants apart", "eV": {"r²SCAN+rVV10": -0.37, "optB88-vdW": -0.1, "rev-vdW-DF2": -0.05, "RPBE": 0.94, "r²SCAN+rVV10 on a finer k-mesh": -0.4}, "agreement": "The slab's 3 methods with dispersion agree on the sign, and span 0.32 eV, or 86% of r²SCAN+rVV10's value. RPBE, without dispersion, has the opposite sign to r²SCAN+rVV10."}, {"quantity": "reaction energy with all the products on the surface, from the reactants apart", "eV": {"r²SCAN+rVV10": -1.72, "optB88-vdW": -1.2, "rev-vdW-DF2": -1.12, "RPBE": 0.0, "r²SCAN+rVV10 on a finer k-mesh": -1.73}, "agreement": "The slab's 3 methods with dispersion agree on the sign, and span 0.60 eV, or 35% of r²SCAN+rVV10's value."}], "states": [{"state": "the path's start", "is": "a minimum", "energy_eV": -0.65, "lengths_Å": {"O69–H73": 1.0, "H73–Cu60": 2.31, "O69–Cu60": 3.18}, "bonded_neighbours_Å": {"Cu60": "9 Cu at 2.46 to 2.56", "O69": "H73 1.00, S66 1.57", "H73": "O69 1.00"}, "bader_charges_e": {"Cu60": -0.12, "O69": -1.29, "H73": 0.58, "sum over the atoms from the gas": -0.07}, "work_function_eV": 3.4, "dipole_e_Å": 0.75}, {"state": "the saddle", "is": "a saddle", "energy_eV": -0.37, "lengths_Å": {"O69–H73": 1.3, "H73–Cu60": 1.84, "O69–Cu60": 2.83}, "imaginary_wavenumber_per_cm": 1241, "bonded_neighbours_Å": {"Cu60": "H73 1.84, 9 Cu at 2.46 to 2.61", "O69": "S66 1.51", "H73": "Cu60 1.84"}, "bader_charges_e": {"Cu60": -0.02, "O69": -1.29, "H73": 0.23, "sum over the atoms from the gas": -0.42}, "work_function_eV": 3.73, "dipole_e_Å": 0.59, "other_bonds_since_the_reactants": "Cu56–O67 and Cu57–O68 formed"}, {"state": "the path's end", "is": "a minimum", "energy_eV": -1.51, "lengths_Å": {"O69–H73": 2.53, "H73–Cu60": 1.84, "O69–Cu60": 2.28}, "bonded_neighbours_Å": {"Cu60": "H73 1.84, 9 Cu at 2.49 to 2.63", "O69": "S66 1.46", "H73": "Cu64 1.66, Cu61 1.67, Cu60 1.84"}, "bader_charges_e": {"Cu60": 0.23, "O69": -1.39, "H73": -0.28, "sum over the atoms from the gas": -1.0}, "work_function_eV": 3.99, "dipole_e_Å": 0.47, "other_bonds_since_the_reactants": "Cu56–O67, Cu57–O68, Cu61–H73 and Cu64–H73 formed"}, {"state": "the settled product", "bonded_neighbours_Å": {"Cu60": "O69 2.10, 9 Cu at 2.49 to 2.63", "O69": "S66 1.47, Cu60 2.10", "H73": "Cu49 1.72, Cu61 1.73, Cu64 1.74"}, "bader_charges_e": {"Cu60": 0.17, "O69": -1.38, "H73": -0.3}, "work_function_eV": 3.88, "dipole_e_Å": 0.52}], "vibrations_at_its_top": {"method": "r²SCAN+rVV10, harmonic, with imaginary wavenumbers written as negative", "moving_atoms": "CH4O3S", "zero_point_energy_less_the_reactants_eV": -0.2, "wavenumbers_per_cm": [3169, 3164, 3055, 1447, 1444, 1335, 1177, 1149, 1006, 971, 954, 865, 749, 596, 532, 488, 476, 347, 337, 205, 160, 124, 110, 70, 51, 39, -1244]}, "positions_Å": {"the saddle": "Cu56 3.77 3.62 12.23; Cu57 5.01 5.88 12.18; Cu60 6.34 3.63 12.08; C65 4.84 4.77 16.64; S66 5.13 4.65 14.91; O67 4.24 3.61 14.39; O68 4.88 5.97 14.33; O69 6.58 4.28 14.82; H70 5.04 3.79 17.09; H71 3.79 5.04 16.78; H72 5.50 5.53 17.04; H73 7.02 4.41 13.59", "the settled product": "Cu49 10.06 5.82 12.18; Cu56 3.71 3.61 12.20; Cu57 5.03 5.88 12.19; Cu60 6.32 3.59 12.19; Cu61 7.58 5.83 12.15; Cu64 8.83 3.64 12.16; C65 5.03 4.36 16.47; S66 5.02 4.36 14.71; O67 3.78 3.68 14.29; O68 5.06 5.77 14.29; O69 6.23 3.62 14.29; H70 4.99 3.33 16.80; H71 4.15 4.91 16.80; H72 5.94 4.85 16.80; H73 8.81 5.09 13.11"}}, {"sort": "scission of one of its C–H bonds", "equation": "MeSO₃H → CH₃O₃S* + H*, by C–H scission", "reacting_bonds": {"where_the_path's_search_began": "at a C bonded to three H and one S, over one Cu atom", "bonds_to_break": ["C65–H71"], "pairs_that_the_search_drew_together": ["H71–Cu60", "C65–Cu60"]}, "outcome": "One saddle was found on the path. The product has a lower form, which a learned potential found and DFT relaxed, and the way to it wasn't calculated. The reaction energy is that form's.", "values": [{"quantity": "barrier, from the bound molecule to the highest saddle", "eV": {"r²SCAN+rVV10": 1.42, "optB88-vdW": 1.62, "rev-vdW-DF2": 1.52, "RPBE": 1.85, "r²SCAN+rVV10 on a finer k-mesh": 1.39}, "agreement": "The slab's 3 methods with dispersion span 0.20 eV, or 14% of r²SCAN+rVV10's value."}, {"quantity": "energy of the highest saddle, from the reactants apart", "eV": {"r²SCAN+rVV10": 0.71, "optB88-vdW": 1.03, "rev-vdW-DF2": 1.02, "RPBE": 2.08, "r²SCAN+rVV10 on a finer k-mesh": 0.66}, "agreement": "The slab's 3 methods with dispersion agree on the sign, and span 0.32 eV, or 45% of r²SCAN+rVV10's value. RPBE, without dispersion, has the same sign as r²SCAN+rVV10."}, {"quantity": "reaction energy with all the products on the surface, from the reactants apart", "eV": {"r²SCAN+rVV10": -0.46, "optB88-vdW": 0.05, "rev-vdW-DF2": 0.06, "RPBE": 1.25, "r²SCAN+rVV10 on a finer k-mesh": -0.5}, "agreement": "The slab's 3 methods with dispersion disagree on the sign, and span 0.52 eV, or 113% of r²SCAN+rVV10's value. RPBE, without dispersion, has the opposite sign to r²SCAN+rVV10."}], "states": [{"state": "the saddle", "is": "a saddle", "energy_eV": 0.71, "lengths_Å": {"C65–H71": 1.65, "H71–Cu60": 1.63, "C65–Cu60": 2.2}, "imaginary_wavenumber_per_cm": 1080, "bonded_neighbours_Å": {"Cu60": "H71 1.63, C65 2.20, 9 Cu at 2.52 to 2.59", "C65": "H72 1.09, H70 1.09, S66 1.75, Cu60 2.20", "H71": "Cu60 1.63"}, "bader_charges_e": {"Cu60": 0.17, "C65": -0.34, "H71": -0.08, "sum over the atoms from the gas": -0.39}, "work_function_eV": 5.41, "dipole_e_Å": -0.23, "other_bonds_since_the_reactants": "Cu57–O68 formed"}, {"state": "the settled product", "bonded_neighbours_Å": {"Cu60": "H71 1.73, 9 Cu at 2.46 to 2.56", "C65": "H70 1.09, H72 1.09, S66 1.70, Cu61 2.04", "H71": "Cu60 1.73, Cu56 1.73, Cu55 1.74"}, "bader_charges_e": {"Cu60": 0.1, "C65": -0.34, "H71": -0.31}, "work_function_eV": 4.02, "dipole_e_Å": 0.45}]}], "other_sorts_that_were_searched": [{"sort": "scission of its C–S bond", "equation": "MeSO₃H → HO₃S* + CH₃*", "outcome": "The potential ranked it behind those above, so DFT didn't follow it."}], "rates": {"about": "Rates are by transition-state theory, from each named method's energies on r²SCAN+rVV10's structures, with a value for each temperature. The spread is the range of the methods' logarithms. rev-vdW-DF2 and optB88-vdW are close kin, so their agreement shows little. Gases are ideal, with their translation, rigid rotation, symmetry number and spin. Calculated vibrations are r²SCAN+rVV10's harmonic ones, of the whole molecule and of the surface's light atoms that it engages. A small imaginary one counts as real, and any under 50 cm⁻¹ is raised to that. Estimated vibrations come from a rule of ours, which turns a gas's rigid motions into soft vibrations and is fitted to calculated ones, so their prefactors are only typical ones. On 919 calculated states, most of them outside that fit, it misses the free energy's thermal part by 12% on average (about 13-fold in a rate at 280 °C), and by far more with bulky ligands, so it's shifted to match a like calculated state where there is one. Every site is taken to cover 0.2 nm², to match the calculated one, to ignore its neighbours and to trap each molecule that strikes it while it's empty. Desorption follows from that by detailed balance. “At once” marks a constant over kT/h, about 10¹³ s⁻¹, where this theory fails and no spread is given. A reaction's rate is how fast an unreacted site is converted for good, if that were its only reaction. A product can fall back until its by-product leaves, or until a further step uses it up, which is assumed to take a second. Only the time that a site spends unreacted is counted, so a rate can exceed that step's. An H atom that splits off an arriving molecule on a metal is assumed not to return. The rate includes the wait for a molecule, so it can't exceed the collisions, and methods that all reach that limit may still differ on the barrier. Tunnelling, other conformers and a weakly bound molecule's free gliding are left out, so the spread isn't the whole error. These are single steps on an ideal face, and not rates of growth.", "celsius": [150, 250, 350, 450], "gas_pressure_Pa": 10, "log10_collisions_with_a_site_per_second": [4.4, 4.4, 4.3, 4.3], "the_whole_molecule": {"vibrations": "calculated", "entropy_of_adsorption_J_per_mol_K_at_250_C_and_1_bar": -161, "desorption": {"log10_prefactor_per_second_at_250_C": 16.6, "arrhenius_activation_energy_eV_at_250_C": {"r²SCAN+rVV10": 0.64, "rev-vdW-DF2": 0.43, "optB88-vdW": 0.52}, "log10_rate_constant_per_second": {"r²SCAN+rVV10": [8.9, 10.4, 11.4, 12.1], "rev-vdW-DF2": [11.4, 12.4, 13.1, "at once"], "optB88-vdW": [10.4, 11.6, 12.4, 12.9], "spread": [2.5, 2.0, 1.7, null]}}, "log10_share_of_sites_taken_if_it_did_not_react": {"r²SCAN+rVV10": [-4.5, -6.0, -7.0, -7.8], "rev-vdW-DF2": [-7.0, -8.0, -8.7, -9.2], "optB88-vdW": [-6.0, -7.2, -8.0, -8.6], "spread": [2.5, 2.0, 1.7, 1.4]}}, "reactions": [{"equation": "MeSO₃H → O₃SMe* + H*, by O–H scission", "note": "By r²SCAN+rVV10 at 250 °C its H could return within a second, so its rate holds only if that H is carried off.", "vibrations": "calculated", "over_its_transition_state_from_the_bound_molecule": {"log10_prefactor_per_second_at_250_C": 12.7, "arrhenius_activation_energy_eV_at_250_C": {"r²SCAN+rVV10": 0.19, "rev-vdW-DF2": 0.3, "optB88-vdW": 0.33}, "log10_rate_constant_per_second": {"r²SCAN+rVV10": [10.4, 10.8, 11.1, 11.4], "rev-vdW-DF2": [9.1, 9.8, 10.3, 10.6], "optB88-vdW": [8.8, 9.5, 10.0, 10.4], "spread": [1.6, 1.3, 1.1, 1.0]}}, "log10_reverse_rate_constant_per_second": {"r²SCAN+rVV10": [-1.6, 1.4, 3.4, 4.9], "rev-vdW-DF2": [1.7, 4.1, 5.7, 6.8], "optB88-vdW": [1.4, 3.8, 5.5, 6.7], "spread": [3.3, 2.7, 2.3, 1.9]}, "log10_chance_that_a_colliding_molecule_reacts_before_it_leaves": {"r²SCAN+rVV10": [0.0, -0.1, -0.4, -0.8], "rev-vdW-DF2": [-2.3, -2.6, -2.8, -2.9], "optB88-vdW": [-1.6, -2.1, -2.4, -2.5], "spread": [2.3, 2.5, 2.4, 2.1]}, "log10_rate_per_site_per_second_if_it_were_the_only_reaction": {"r²SCAN+rVV10": [4.4, 4.2, 3.9, 3.5], "rev-vdW-DF2": [2.1, 1.7, 1.5, 1.4], "optB88-vdW": [2.8, 2.3, 2.0, 1.8], "spread": [2.3, 2.5, 2.4, 2.1]}}, {"equation": "MeSO₃H → CH₃O₃S* + H*, by C–H scission", "note": "By r²SCAN+rVV10 at 150 °C its H could return within a second, so its rate holds only if that H is carried off.", "vibrations": "calculated and estimated", "over_its_transition_state_from_the_bound_molecule": {"log10_prefactor_per_second_at_250_C": 12.7, "log10_rate_constant_per_second": {"r²SCAN+rVV10": [-2.5, 0.4, 2.4, 3.8], "rev-vdW-DF2": [-3.6, -0.5, 1.6, 3.2], "optB88-vdW": [-4.8, -1.4, 0.8, 2.5], "spread": [2.3, 1.8, 1.6, 1.3]}}, "log10_rate_per_site_per_second_if_it_were_the_only_reaction": {"r²SCAN+rVV10": [-6.9, -5.6, -4.6, -3.9], "rev-vdW-DF2": [-10.6, -8.5, -7.1, -6.1], "optB88-vdW": [-10.7, -8.7, -7.2, -6.1], "spread": [3.8, 3.1, 2.6, 2.2]}}]}, "run_times": ["placing of the adsorbate's starts, by geometry alone: 3 s on 4 vCPUs (Intel Xeon).", "relaxations with a learned potential, and not DFT, 2 runs (73 atoms): 3 to 43 s each on one shared H100.", "anneals by molecular dynamics, and relaxations with a learned potential, and not DFT, 3 runs (73 atoms): 16 to 52 s each on one shared H100.", "search for poses with the learned potential PET-MAD-S 1.6.0 and D3 (73 atoms): 909 s on 16 vCPUs (AMD EPYC).", "r²SCAN+rVV10 relaxation, with the learned potential PET-MAD choosing the steps, 9 runs (64 to 73 atoms): 77 to 664 s each on 16 vCPUs (AMD EPYC).", "r²SCAN+rVV10 single point, with a search for lower electronic states, 10 runs (64 to 73 atoms): 531 to 1,199 s each on 16 vCPUs (AMD EPYC).", "r²SCAN+rVV10 relaxation of a molecule in the DFT code, with the learned potential PET-MAD choosing the steps (9 atoms): 20 s on 8 vCPUs (AMD EPYC).", "r²SCAN+rVV10 single point of a molecule in the DFT code, with a search for lower electronic states, 2 runs (9 atoms): 21 to 32 s each on 8 vCPUs (AMD EPYC).", "search for the step's paths with the learned potential PET-MAD and D3(BJ), 3 runs (73 atoms): 1,433 to 2,649 s each on 16 vCPUs (AMD EPYC, Intel Xeon).", "r²SCAN+rVV10 search for saddles and their ends in the DFT code, with the learned potential PET-MAD choosing the steps, 2 runs (73 atoms): 3,221 to 3,516 s each on 16 vCPUs (AMD EPYC).", "rev-vdW-DF2 single point, with a search for lower electronic states, 4 runs (64 to 73 atoms): 202 to 682 s each on 16 vCPUs (AMD EPYC, Intel Xeon).", "optB88-vdW single point, with a search for lower electronic states, 4 runs (64 to 73 atoms): 211 to 670 s each on 16 vCPUs (AMD EPYC).", "RPBE single point, with a search for lower electronic states, 4 runs (64 to 73 atoms): 207 to 544 s each on 16 vCPUs (AMD EPYC).", "r²SCAN+rVV10 single point, with a search for lower electronic states, 4 runs (64 to 73 atoms): 573 to 1,152 s each on 32 vCPUs (AMD EPYC).", "rev-vdW-DF2 single point of a molecule in the DFT code, with a search for lower electronic states (9 atoms): 22 s on 8 vCPUs (AMD EPYC).", "optB88-vdW single point of a molecule in the DFT code, with a search for lower electronic states (9 atoms): 17 s on 8 vCPUs (AMD EPYC).", "RPBE single point of a molecule in the DFT code, with a search for lower electronic states (9 atoms): 16 s on 8 vCPUs (AMD EPYC).", "rev-vdW-DF2 single points on 3 structures in the DFT code, with a search for lower electronic states, 2 runs (73 atoms): 1,491 to 1,516 s each on 16 vCPUs (AMD EPYC).", "optB88-vdW single points on 3 structures in the DFT code, with a search for lower electronic states, 2 runs (73 atoms): 1,227 to 1,626 s each on 16 vCPUs (AMD EPYC).", "RPBE single points on 3 structures in the DFT code, with a search for lower electronic states, 2 runs (73 atoms): 1,256 to 1,608 s each on 16 vCPUs (AMD EPYC).", "r²SCAN+rVV10 single points on 3 structures in the DFT code, with a search for lower electronic states, 2 runs (73 atoms): 2,412 to 2,466 s each on 32 vCPUs (AMD EPYC).", "r²SCAN+rVV10 force constants by finite differences in the DFT code, 3 runs (73 atoms): 3,490 to 3,703 s each on 16 vCPUs (AMD EPYC, Intel Xeon).", "r²SCAN+rVV10 force constants by finite differences in the DFT code (9 atoms): 201 s on 8 vCPUs (AMD EPYC)."]}